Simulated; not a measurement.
{"material": "amorphous SiO₂/largely crystalline HfO₂ with an oxide layer of Ca, at 3.6×10¹⁴ cations/cm²", "family": "thinner and thicker dipole layers between amorphous silica and largely crystalline hafnia", "design": {"dopant": "Ca", "codopant": null, "share": 50, "cations": 4}, "added_cations_1e14_per_cm2": {"Ca": 3.63}, "method": "Learned potentials made this structure. NEP89 quenched the two films, and PET-MAD relaxed them, and then, with every mass set to 25 u, melted the middle of the stack at 5000 K, held it at 3200 K for 4.5 ps, cooled it to 1400 K in 9 ps and then to 100 K, and relaxed it. r²SCAN at 500 eV (PAW, Γ point, dipole correction) then relaxed it for up to 12 steps, towards 0.12 eV/Å. Atoms tagged 0 stayed where the potentials put them, and those tagged 2 moved as one body. The undoped stacks' and crystalline oxides' values were calculated beforehand in the DFT code, with the same PAW files. A threshold shift is the vacuum step of a blank, which is the same stack with a layer of HfO₂, less this stack's. The blank's layer has as many cations as this one. What HSE06 adds to the blank is taken from a blank with eight. No cell was tested for whether bonds still join the silica to the hafnia.", "check_against_measurements": "At this dose the method failed its check. With La, Al and Y, mean shifts from the blank were 0.165 V off, where predicting no shift gives 0.166, though the three came out in the measured order. From the stack with no layer, which wasn't the check's zero, they were 0.05 V off. The measured values were interpolated or scaled from other doses, and the other elements and quantities are unchecked at this one. No measured shift was compared for Ca.", "limits": "There is no silicon channel, gate metal or fixed charge, and the layer was put at the interface by hand. The potentials have no explicit long-range electrostatics. PET-MAD's energies favour large dipoles more than r²SCAN's do, so it probably exaggerates differences between layers. The slab's free faces can set its gap. The melt's height is fixed by an assumed volume for each oxide, which the added thickness mostly repeats.", "note": "This is one small glass. Its step scatters from glass to glass by 0.6 to 1.2 V, depending on the layer, so only the mean of many is a prediction. A state's shares are as the DFT code divides it among the atoms, and another division would give other shares.", "zero_of_the_shifts": "The blank only adds HfO₂ to HfO₂, which should shift nothing, yet its vacuum step lies 0.21 ± 0.05 V from that of the stack with no layer, for an unknown cause. So the zero of these shifts is unsure by about that much, and those from the blank were mostly more negative than the measured ones.", "threshold_shift_of_all_cells_V": {"mean": -0.455, "standard_error": 0.08, "cells": 128, "mean_from_the_stack_with_no_layer": -0.241}, "r2SCAN": {"vacuum_step_hafnia_less_silica_eV": -1.085, "slab_gap_eV": 4.116, "highest_filled_state_shares": {"O": 0.93, "Si": 0.07, "Hf": 0.0, "Ca": 0.0}, "lowest_empty_state_shares": {"O": 0.4, "Si": 0.0, "Hf": 0.6, "Ca": 0.0}, "threshold_shift_V": 0.4, "largest_force_left_eV_per_angstrom": 0.107, "dopants": {"Ca": {"effective_coordination_number": 4.75, "oxygen_bond_angstrom": 2.342, "share_of_its_oxygens_on_Si": 0.61, "share_of_its_oxygens_on_Hf": 0.56}}, "Si_O_Si_bridges": 43, "oxygens_on_one_Si": 9, "O_O_bonds": 0}, "structure_from_the_learned_potentials": {"cell_angstrom": [10.5, 10.5, 28.0], "elements": "O O O Si O Si Si Si O O O O O O Si O Si Si O O O O O O Si O Si O O Si Si Si O Si O O O Si Si O O O O O O O O Si O O O Si O Si O O O O O O Si O Si O Si O Si O Si O Si O O O O O O O Hf O O O O O O Hf Hf Hf O Hf O Hf O O Hf O O O O O O O O O O Hf O O Hf O O O O Hf O Hf Hf O O O O Hf O Hf O O Hf O O O Hf Hf O O Hf Hf Hf Hf O Hf Hf O O Hf O Ca O O O Ca Ca Ca", "tags": "10100011111111100111100011000101010111110011101110101110000000100111000011211211212212221111122212121121122211221111222221211221111121222221222111111111", "positions_angstrom": [[7.276, 4.643, 12.665], [4.009, 0.845, 6.013], [5.045, 4.509, 15.248], [4.506, 9.771, 6.128], [3.148, 3.468, 6.48], [2.521, 4.906, 7.076], [3.309, 4.994, 10.084], [9.282, 2.951, 9.481], [7.509, 0.128, 11.737], [9.966, 4.367, 12.319], [10.325, 0.52, 11.48], [4.561, 8.026, 14.571], [2.131, 5.809, 10.824], [10.424, 7.969, 15.03], [5.882, 0.034, 11.413], [4.399, 2.02, 8.373], [7.486, 9.611, 6.319], [3.837, 1.934, 10.009], [5.191, 9.638, 12.612], [2.441, 1.116, 10.457], [9.369, 9.252, 13.045], [7.993, 0.663, 6.178], [10.472, 0.589, 6.562], [8.596, 8.468, 5.905], [9.04, 10.006, 11.614], [6.516, 4.851, 8.452], [9.773, 7.464, 6.46], [3.448, 8.718, 5.416], [9.188, 4.302, 8.59], [3.845, 8.924, 13.362], [3.411, 1.947, 7.075], [8.446, 3.702, 12.244], [0.634, 7.739, 5.571], [0.987, 1.647, 11.065], [2.069, 1.305, 7.733], [2.97, 7.779, 12.412], [0.338, 7.126, 12.571], [9.68, 7.681, 13.609], [0.775, 3.86, 13.169], [8.319, 3.011, 10.764], [2.666, 6.396, 6.368], [0.243, 10.16, 8.958], [9.112, 8.891, 10.408], [3.36, 3.431, 10.426], [2.832, 10.028, 13.824], [9.349, 5.873, 6.388], [5.781, 9.705, 10.067], [1.646, 7.188, 11.582], [1.126, 8.076, 10.306], [8.902, 1.745, 8.456], [5.042, 1.391, 11.008], [9.834, 4.478, 7.101], [4.754, 5.602, 10.523], [9.284, 2.511, 14.788], [0.316, 2.642, 9.971], [1.863, 9.152, 7.256], [10.144, 7.732, 8.037], [6.03, 9.548, 5.546], [9.42, 3.087, 6.296], [0.948, 4.583, 7.25], [9.185, 1.55, 6.856], [3.348, 5.159, 8.434], [5.739, 5.856, 9.267], [7.209, 9.273, 7.882], [2.166, 7.961, 6.142], [8.526, 2.455, 13.373], [10.393, 8.636, 9.402], [0.111, 3.478, 14.667], [1.078, 0.036, 7.618], [4.611, 9.432, 7.725], [5.838, 8.989, 8.68], [5.655, 7.423, 9.068], [8.382, 7.772, 18.657], [6.256, 6.751, 16.623], [1.657, 4.293, 22.531], [8.474, 3.266, 16.001], [9.693, 1.006, 15.226], [4.096, 0.784, 22.581], [9.877, 0.618, 17.231], [8.268, 0.929, 18.397], [1.692, 2.547, 20.575], [3.285, 2.368, 16.862], [1.656, 0.793, 22.528], [6.909, 7.788, 22.532], [0.346, 2.479, 17.165], [5.534, 4.288, 21.058], [0.285, 4.29, 21.056], [8.202, 6.036, 22.156], [0.546, 4.318, 18.928], [7.12, 2.621, 18.485], [3.397, 9.569, 16.938], [2.063, 6.002, 18.448], [3.127, 7.766, 18.687], [4.099, 4.286, 22.582], [5.533, 0.786, 21.059], [9.346, 0.789, 22.584], [3.037, 4.217, 18.595], [1.694, 9.538, 20.574], [8.236, 7.076, 13.917], [9.349, 4.288, 22.581], [8.357, 4.231, 18.498], [0.581, 7.811, 18.829], [9.665, 2.541, 20.766], [5.905, 9.626, 16.846], [1.232, 2.419, 12.479], [8.2, 9.536, 22.157], [9.67, 9.541, 20.768], [4.417, 2.536, 20.768], [7.219, 9.498, 18.408], [1.956, 4.851, 13.426], [6.944, 6.039, 20.573], [9.668, 6.039, 20.762], [0.737, 5.974, 16.934], [4.501, 4.046, 17.031], [5.797, 7.838, 18.871], [9.927, 4.373, 17.175], [8.199, 2.538, 22.159], [4.418, 9.535, 20.766], [6.945, 9.533, 20.575], [6.908, 4.29, 22.529], [1.658, 7.787, 22.525], [4.506, 0.748, 17.374], [1.694, 6.035, 20.569], [9.923, 7.741, 17.08], [0.697, 9.609, 16.9], [4.419, 6.036, 20.766], [0.282, 0.792, 21.058], [5.796, 0.722, 18.962], [3.078, 0.776, 18.814], [5.814, 4.402, 18.7], [1.993, 9.498, 18.49], [1.901, 2.505, 18.477], [9.35, 7.786, 22.578], [0.552, 0.691, 18.951], [0.285, 7.787, 21.053], [5.537, 7.786, 21.059], [2.949, 6.035, 22.154], [2.948, 2.538, 22.157], [4.098, 7.785, 22.582], [7.242, 6.143, 18.312], [2.95, 9.535, 22.156], [6.942, 2.537, 20.576], [6.905, 0.787, 22.529], [4.552, 7.839, 17.157], [8.608, 9.407, 16.816], [3.548, 5.875, 14.356], [5.837, 2.371, 16.994], [3.549, 6.049, 16.863], [8.725, 6.051, 16.778], [0.812, 10.072, 14.439], [6.87, 8.596, 14.915], [7.177, 5.145, 14.779]]}, "structure_after_r2SCAN": {"cell_angstrom": [10.5, 10.5, 28.0], "elements": "O O O Si O Si Si Si O O O O O O Si O Si Si O O O O O O Si O Si O O Si Si Si O Si O O O Si Si O O O O O O O O Si O O O Si O Si O O O O O O Si O Si O Si O Si O Si O Si O O O O O O O Hf O O O O O O Hf Hf Hf O Hf O Hf O O Hf O O O O O O O O O O Hf O O Hf O O O O Hf O Hf Hf O O O O Hf O Hf O O Hf O O O Hf Hf O O Hf Hf Hf Hf O Hf Hf O O Hf O Ca O O O Ca Ca Ca", "tags": "10100011111111100111100011000101010111110011101110101110000000100111000011211211212212221111122212121121122211221111222221211221111121222221222111111111", "positions_angstrom": [[7.182, 5.113, 11.999], [4.009, 0.845, 6.013], [5.059, 4.613, 14.728], [4.506, 9.771, 6.128], [3.148, 3.468, 6.48], [2.521, 4.906, 7.076], [3.325, 5.039, 10.056], [9.274, 2.953, 9.451], [7.552, 0.25, 11.628], [9.848, 4.504, 12.058], [10.369, 0.571, 11.446], [4.523, 8.11, 14.354], [2.084, 5.808, 10.733], [10.554, 8.051, 14.688], [5.928, 0.13, 11.338], [4.399, 2.02, 8.373], [7.486, 9.611, 6.319], [3.856, 1.995, 9.999], [5.295, 9.709, 12.548], [2.449, 1.209, 10.481], [9.314, 9.346, 12.923], [7.993, 0.663, 6.178], [10.472, 0.589, 6.562], [8.596, 8.468, 5.905], [9.054, 10.089, 11.494], [6.595, 4.836, 8.807], [9.773, 7.464, 6.46], [3.448, 8.718, 5.416], [9.188, 4.302, 8.59], [3.855, 9.017, 13.155], [3.411, 1.947, 7.075], [8.278, 3.996, 11.942], [0.634, 7.739, 5.571], [0.991, 1.744, 11.043], [2.069, 1.305, 7.733], [2.999, 7.828, 12.232], [0.302, 7.214, 12.277], [9.712, 7.759, 13.353], [0.596, 4.046, 13.014], [8.273, 2.951, 10.7], [2.666, 6.396, 6.368], [0.243, 10.16, 8.958], [9.134, 8.91, 10.36], [3.416, 3.488, 10.437], [2.838, 10.158, 13.467], [9.349, 5.873, 6.388], [5.784, 9.756, 10.035], [1.676, 7.232, 11.41], [1.237, 8.135, 10.137], [8.902, 1.745, 8.456], [5.073, 1.468, 10.979], [9.834, 4.478, 7.101], [4.672, 5.733, 10.635], [9.045, 2.701, 14.566], [0.317, 2.69, 9.923], [1.863, 9.152, 7.256], [10.144, 7.732, 8.037], [6.03, 9.548, 5.546], [9.42, 3.087, 6.296], [0.948, 4.583, 7.25], [9.185, 1.55, 6.856], [3.348, 5.159, 8.434], [5.864, 5.918, 9.562], [7.209, 9.273, 7.882], [2.166, 7.961, 6.142], [8.057, 3.052, 13.34], [10.412, 8.641, 9.362], [-0.236, 3.816, 14.471], [1.078, 0.036, 7.618], [4.611, 9.432, 7.725], [5.838, 8.989, 8.68], [5.655, 7.423, 9.068], [8.456, 7.924, 18.178], [6.322, 6.861, 16.136], [1.755, 4.443, 22.025], [8.406, 3.133, 16.004], [9.604, 1.204, 14.708], [4.194, 0.934, 22.075], [9.916, 0.802, 16.778], [8.353, 1.034, 17.99], [1.79, 2.697, 20.069], [3.337, 2.505, 16.35], [1.754, 0.943, 22.022], [7.007, 7.938, 22.026], [0.452, 2.61, 16.665], [5.632, 4.437, 20.552], [0.383, 4.44, 20.55], [8.3, 6.186, 21.65], [0.669, 4.443, 18.444], [7.251, 2.786, 17.928], [3.46, 9.722, 16.45], [2.169, 6.14, 17.96], [3.2, 7.913, 18.173], [4.197, 4.436, 22.076], [5.631, 0.936, 20.553], [9.444, 0.939, 22.078], [3.144, 4.348, 18.111], [1.792, 9.688, 20.068], [8.271, 7.17, 13.632], [9.447, 4.438, 22.075], [8.466, 4.43, 18.161], [0.669, 7.983, 18.35], [9.763, 2.691, 20.26], [5.975, 9.783, 16.344], [1.093, 2.556, 12.461], [8.298, 9.686, 21.651], [9.768, 9.691, 20.262], [4.515, 2.686, 20.262], [7.281, 9.652, 17.925], [1.767, 5.027, 13.301], [7.042, 6.189, 20.066], [9.766, 6.189, 20.256], [0.792, 6.112, 16.508], [4.566, 4.161, 16.539], [5.88, 7.99, 18.37], [9.999, 4.512, 16.785], [8.297, 2.688, 21.653], [4.516, 9.685, 20.26], [7.043, 9.683, 20.069], [7.006, 4.44, 22.022], [1.756, 7.937, 22.019], [4.579, 0.891, 16.886], [1.792, 6.185, 20.063], [9.975, 7.865, 16.672], [0.738, 9.812, 16.417], [4.517, 6.186, 20.26], [0.38, 0.942, 20.552], [5.88, 0.859, 18.452], [3.167, 0.926, 18.329], [5.916, 4.543, 18.161], [2.07, 9.656, 17.984], [2.0, 2.638, 17.977], [9.448, 7.936, 22.072], [0.633, 0.848, 18.454], [0.383, 7.937, 20.547], [5.635, 7.935, 20.553], [3.047, 6.185, 21.648], [3.046, 2.688, 21.651], [4.196, 7.935, 22.076], [7.312, 6.28, 17.845], [3.048, 9.685, 21.65], [7.04, 2.686, 20.07], [7.003, 0.937, 22.022], [4.617, 7.974, 16.64], [8.663, 9.556, 16.316], [3.531, 5.985, 13.976], [5.877, 2.506, 16.501], [3.611, 6.166, 16.377], [8.787, 6.149, 16.329], [0.799, 10.245, 14.051], [7.008, 8.88, 14.494], [7.091, 5.37, 14.284]]}, "run_times": ["melt and quench of 2 cells with the learned potential PET-MAD, 64 runs (152 atoms): 1,801 to 5,402 s each on 4 vCPUs (AMD EPYC, Intel Xeon).", "r²SCAN relaxation, 128 runs (152 atoms): 85 to 883 s each on 16 vCPUs (AMD EPYC, Intel Xeon).", "HSE06 single point, 4 runs (152 atoms): 352 to 643 s each on 16 vCPUs (AMD EPYC, Intel Xeon)."]}